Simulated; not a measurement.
{"property": "hyperfine couplings of a paramagnetic defect, as ESR and ENDOR would see them", "host": "wurtzite AlN", "formula": "AlN", "defect": "B on a site of Al next to a vacancy of Al", "symbol": "B_Al–v_Al", "charge": 0, "spin_S": "3/2", "method": "Every coupling is calculated by DFT, and not measured, in the plane-wave PAW program VASP 6.6.1 (a patched build), with the tensors as in Szász, Hornos, Marsman and Gali (Phys. Rev. B 88, 075202). Each is under its method's name: the screened hybrid HSE06; DD-PBE0, an unscreened hybrid with a share of 1/ε∞ = 0.236 of exact exchange (with ε∞ from r²SCAN in our DFT code); the meta-GGA r²SCAN; or the GGA PBEsol. With less exact exchange a trapped carrier tends to spread further. The cell has 160 sites, on r²SCAN's lattice from our DFT code, with the Γ point alone, a cutoff of 400 eV and the PAW files Al_GW, B and N. The starting structure and the spin came from an earlier search over sites, shapes and spins, in r²SCAN and HSE06 in our DFT code. HSE06 relaxed it at that spin, aiming at forces under 0.05 eV/Å. Each method was then made self-consistent at that one structure and spin, from HSE06's orbitals. To show the one k-point's error, which is probably smaller in the hybrids, PBEsol was also run on a 2×2×2 Monkhorst–Pack mesh. The contact term includes VASP's perturbative term for the core's polarisation at B and N, which VASP finds with a GGA's potential in every method. It leaves out the frozen core's polarisation at Al. No zero-field splitting is given, since this method can't give one for spins on heavier atoms or on separate anions. The calculation is scalar-relativistic, with no spin–orbit coupling, and so has no g shift and no orbital term. It has no vibrations either. Nuclear spins, moments and abundances are from EasySpin's table, after Stone (IAEA INDC(NDS)-0658 and 0650).", "lab_check": "For nuclei other than transition-metal guests' own, the method passed its check against 73 measured couplings of 45 centres: HSE06's median error in a coupling's size was 7%, with 65 within 30%. DD-PBE0's was 7%, r²SCAN's 10% and PBEsol's 19%. HSE06's median error in 16 measured quadrupole couplings' sizes was 8%, and 58 of 71 centres had the point group of their source's model. Signs weren't checked, and many of the measured values were read from abstracts or from others' tables. Another 8 measured centres have no finished calculation.", "known_error": "In tests in HSE06 on a few centres, the largest coupling of the atom with the most spin changed by up to 7% in a cell twice as large (5 centres, in SiC, AlN, Si₃N₄ and HfO₂), by up to 3% with a higher cutoff and finer grids (9 centres), and by under 1% when relaxed further (10). In the first two of those tests, weaker couplings changed by up to 11% and 6%. All of those were at the Γ point. For five more centres in smaller cells of InGaZnO₄, In₂O₃ and ZnO, three of them at a mean-value point, the higher cutoff and finer grids changed none by over 4%. In narrower gaps the spin reaches further, and the errors are larger: for Se⁺ in Si, in PBEsol, 512 sites on a mesh changed the nearest Si's coupling by about 20%, and a weaker one by over a factor of two. Each PAW file was tested on a few small radicals or free ions, against all-electron X2C in PySCF in the same functional, with the coupling's operator by our own code. Each isotope below has VASP's error in a for the worst test with s-like spin, and for the worst with pure p or d spin, whose a comes from polarisation alone, where there was such a test. Those errors are percentages of the all-electron HSE06 value, and a positive one lies on the side away from zero. With p or d spin, much of r²SCAN's and PBEsol's difference from HSE06 in a is this error in the core's treatment, so b and the atoms' spins compare the functionals more fairly. The field gradients weren't tested in that way. Quadrupole couplings of B, Zn, Ga, Ge and In may be somewhat off. Searching 61 defects again, with three times the random moves, found a lower state at 7 of their 183 stable charges (4%).", "definitions": "Couplings are for H = S·A·I, with the state's whole spin S, and include the sign of the isotope's magnetic moment. The isotropic part a is the contact term. The axial part b is half of the dipolar principal value of largest size, so an axial tensor has a + 2b along its axis and a − b across it. At g = 2, 28.0 MHz splits a line by 1 mT. Vzz is the electric field gradient's principal value of largest size, and η is |Vxx − Vyy|/|Vzz|. In the methods other than HSE06, b and Vzz are from the principal values whose axes lie nearest to HSE06's. An atom's spin is the net spin, in electrons, of all the space that is nearer to it than to any other atom, so a vacancy's is shared among its neighbours. The parts by angular momentum are those within its PAW sphere, which misses much of a diffuse orbital and can take in some of a neighbour's. Places are in Å from the defect's middle. They and the axes are in the Cartesian frame of the primitive cell below. A small v is a vacancy.", "notes": ["Another state, with Sz = 1/2, was relaxed too, and in HSE06 lies 0.07 eV above this one. That one has opposed spins, and so is a mixture of spin states, whose own energies usually lie further apart.", "The quadrupole coupling of Al may be somewhat too small, through its PAW file."], "structure_in_HSE06": {"in_words": "One B lies on a 4-fold site of Al, with 4 N at 1.59 to 1.67 Å. A 4-fold site of Al is empty, 3.18 Å from the B.", "atoms_as_element_x_y_z_spin": ["B -1.59 0.00 0.02 -0.01", "N -0.43 -0.89 -0.59 0.79", "N -1.54 0.00 1.67 0.00", "N -1.54 1.57 -0.54 0.00", "N -2.93 -0.80 -0.54 0.08", "N 1.60 0.00 2.01 0.46", "N 1.60 1.97 -0.66 0.72", "N 3.33 -0.99 -0.66 0.69"]}, "spin_on_all_atoms_by_element": {"HSE06": {"Al": 0.01, "B": -0.01, "N": 3.0}, "DD-PBE0": {"Al": 0.02, "B": -0.01, "N": 3.0}, "r²SCAN": {"Al": 0.01, "B": -0.01, "N": 3.0}, "PBEsol": {"Al": 0.07, "B": -0.01, "N": 2.94}, "PBEsol on the mesh": {"Al": 0.07, "B": -0.01, "N": 2.93}}, "isotopes": {"¹¹B": {"I": "3/2", "γ/2π_MHz/T": 13.663, "Q_barn": 0.04059, "natural_abundance_percent": 80.1, "tests_on_radicals": {"with s-like spin": {"all_electron_a_in_HSE06_MHz": 375, "VASP's_error_percent": {"HSE06": 1, "r²SCAN": 2, "PBEsol": 4}}, "with pure p spin": {"all_electron_a_in_HSE06_MHz": -22.0, "VASP's_error_percent": {"HSE06": 99, "r²SCAN": -81, "PBEsol": 5}}, "VASP's_error_in_b_in_HSE06_percent": 2}}, "¹⁴N": {"I": "1", "γ/2π_MHz/T": 3.078, "Q_barn": 0.02044, "natural_abundance_percent": 99.632, "tests_on_radicals": {"with s-like spin": {"all_electron_a_in_HSE06_MHz": 127, "VASP's_error_percent": {"HSE06": 2, "r²SCAN": 13, "PBEsol": 5}}, "with pure p spin": {"all_electron_a_in_HSE06_MHz": 26.2, "VASP's_error_percent": {"HSE06": 6, "r²SCAN": 67, "PBEsol": 22}}, "VASP's_error_in_b_in_HSE06_percent": 3}}, "²⁷Al": {"I": "5/2", "γ/2π_MHz/T": 11.103, "Q_barn": 0.1466, "natural_abundance_percent": 100.0, "tests_on_radicals": {"with s-like spin": {"all_electron_a_in_HSE06_MHz": 640, "VASP's_error_percent": {"HSE06": -1, "r²SCAN": -5, "PBEsol": 0}}, "with pure p spin": {"all_electron_a_in_HSE06_MHz": -118, "VASP's_error_percent": {"HSE06": 4, "r²SCAN": 11, "PBEsol": -4}}, "VASP's_error_in_b_in_HSE06_percent": 0}}}, "about_the_shells": "No symmetry was imposed on the runs. The approximate point group has those of the crystal's operations that keep the nearby atoms within 0.07 Å (0.2 Å in a flexible network, if its bonds match), and the main spins and their couplings within 15%, in HSE06 or on a mesh if one was run. Spins and tensors are averaged over it, since the supercell and its k-point often have less symmetry than the defect. Where they split like nuclei by more than that, the group found is too low. A shell is the nuclei of one element that lie about as far from the defect's middle and whose principal values match within about 5% of the largest, by symmetry or by chance. Its values are their mean, and its place, neighbours and axis are those of one of them. Only the defect's own atoms, those with the most spin and the most strongly coupled are given, and none that lies nearly as close to the defect's image in the next cell. The values are for one frozen structure, whose spin can be gathered on fewer atoms than ESR finds. A real centre that hops or tunnels between like distortions shows their average, and one on another of the host's sites may differ.", "approximate_point_group": "C1", "shells": [{"nucleus": "¹¹B", "count": 1, "role": "the defect's own", "place_Å": "-1.59 0.00 0.02", "from_the_nearest_atom_with_the_most_spin_Å": 1.59, "neighbours": "4 N at 1.59 to 1.67 Å", "spin_on_each_atom": {"HSE06": -0.012, "DD-PBE0": -0.011, "r²SCAN": -0.015, "PBEsol": -0.005, "PBEsol on the mesh": -0.006}, "spin_in_its_sphere_in_HSE06": {"s": -0.005, "p": -0.014}, "isotropic_a_MHz": {"HSE06": -7.66, "DD-PBE0": -7.59, "r²SCAN": -8.75, "PBEsol": -5.95, "PBEsol on the mesh": -5.77}, "core's_part_of_a_in_HSE06_MHz": 0.67, "axial_b_MHz": {"HSE06": 0.89, "DD-PBE0": 0.89, "r²SCAN": 0.83, "PBEsol": 0.76, "PBEsol on the mesh": 0.76}, "principal_values_in_HSE06_MHz": [-8.89, -8.22, -5.88], "axis_of_b_in_HSE06": "0.78 -0.51 -0.35", "quadrupole_coupling_eQVzz/h_MHz": {"HSE06": -0.33, "DD-PBE0": -0.33, "r²SCAN": -0.37, "PBEsol": -0.4, "PBEsol on the mesh": -0.39}, "η_in_HSE06": 0.67}, {"nucleus": "¹⁴N", "count": 1, "role": "the one with the most spin in HSE06", "place_Å": "-0.43 -0.89 -0.59", "neighbours": "1 B at 1.59 Å and 2 Al at 1.93 to 1.94 Å", "spin_on_each_atom": {"HSE06": 0.785, "DD-PBE0": 0.783, "r²SCAN": 0.768, "PBEsol": 0.694, "PBEsol on the mesh": 0.702}, "spin_in_its_sphere_in_HSE06": {"s": 0.021, "p": 0.508}, "isotropic_a_MHz": {"HSE06": 9.92, "DD-PBE0": 9.69, "r²SCAN": 17.3, "PBEsol": 6.88, "PBEsol on the mesh": 6.95}, "core's_part_of_a_in_HSE06_MHz": -12.4, "axial_b_MHz": {"HSE06": 12.3, "DD-PBE0": 12.3, "r²SCAN": 12.2, "PBEsol": 10.7, "PBEsol on the mesh": 10.8}, "principal_values_in_HSE06_MHz": [34.5, -2.49, -2.31], "axis_of_b_in_HSE06": "0.80 0.48 0.35", "quadrupole_coupling_eQVzz/h_MHz": {"HSE06": 4.42, "DD-PBE0": 4.42, "r²SCAN": 4.28, "PBEsol": 3.72, "PBEsol on the mesh": 3.82}, "η_in_HSE06": 0.49}, {"nucleus": "¹⁴N", "count": 1, "place_Å": "1.60 1.97 -0.66", "from_the_nearest_atom_with_the_most_spin_Å": 3.51, "neighbours": "3 Al at 1.86 to 1.88 Å", "spin_on_each_atom": {"HSE06": 0.717, "DD-PBE0": 0.714, "r²SCAN": 0.693, "PBEsol": 0.626, "PBEsol on the mesh": 0.624}, "spin_in_its_sphere_in_HSE06": {"s": 0.02, "p": 0.458}, "isotropic_a_MHz": {"HSE06": 10.4, "DD-PBE0": 10.2, "r²SCAN": 16.4, "PBEsol": 7.43, "PBEsol on the mesh": 7.48}, "core's_part_of_a_in_HSE06_MHz": -10.9, "axial_b_MHz": {"HSE06": 10.9, "DD-PBE0": 10.9, "r²SCAN": 10.7, "PBEsol": 9.32, "PBEsol on the mesh": 9.27}, "principal_values_in_HSE06_MHz": [32.3, -0.56, -0.51], "axis_of_b_in_HSE06": "-0.04 0.94 -0.33", "quadrupole_coupling_eQVzz/h_MHz": {"HSE06": 4.75, "DD-PBE0": 4.74, "r²SCAN": 4.58, "PBEsol": 3.98, "PBEsol on the mesh": 3.94}, "η_in_HSE06": 0.02}, {"nucleus": "¹⁴N", "count": 1, "place_Å": "3.33 -0.99 -0.66", "from_the_nearest_atom_with_the_most_spin_Å": 3.76, "neighbours": "3 Al at 1.86 to 1.88 Å", "spin_on_each_atom": {"HSE06": 0.686, "DD-PBE0": 0.683, "r²SCAN": 0.661, "PBEsol": 0.599, "PBEsol on the mesh": 0.601}, "spin_in_its_sphere_in_HSE06": {"s": 0.019, "p": 0.44}, "isotropic_a_MHz": {"HSE06": 10.3, "DD-PBE0": 10.0, "r²SCAN": 15.8, "PBEsol": 7.2, "PBEsol on the mesh": 7.36}, "core's_part_of_a_in_HSE06_MHz": -10.5, "axial_b_MHz": {"HSE06": 10.5, "DD-PBE0": 10.5, "r²SCAN": 10.2, "PBEsol": 8.85, "PBEsol on the mesh": 8.91}, "principal_values_in_HSE06_MHz": [31.2, -0.23, -0.19], "axis_of_b_in_HSE06": "0.79 -0.49 -0.37", "quadrupole_coupling_eQVzz/h_MHz": {"HSE06": 4.58, "DD-PBE0": 4.57, "r²SCAN": 4.4, "PBEsol": 3.82, "PBEsol on the mesh": 3.87}, "η_in_HSE06": 0.03}, {"nucleus": "¹⁴N", "count": 1, "place_Å": "1.60 0.00 2.01", "from_the_nearest_atom_with_the_most_spin_Å": 3.42, "neighbours": "3 Al at 1.85 Å", "spin_on_each_atom": {"HSE06": 0.465, "DD-PBE0": 0.467, "r²SCAN": 0.478, "PBEsol": 0.488, "PBEsol on the mesh": 0.486}, "spin_in_its_sphere_in_HSE06": {"s": 0.016, "p": 0.312}, "isotropic_a_MHz": {"HSE06": 9.81, "DD-PBE0": 9.61, "r²SCAN": 13.4, "PBEsol": 7.3, "PBEsol on the mesh": 7.41}, "core's_part_of_a_in_HSE06_MHz": -7.47, "axial_b_MHz": {"HSE06": 7.28, "DD-PBE0": 7.31, "r²SCAN": 7.48, "PBEsol": 7.2, "PBEsol on the mesh": 7.17}, "principal_values_in_HSE06_MHz": [24.4, 2.56, 2.51], "axis_of_b_in_HSE06": "-0.05 -0.03 1.00", "quadrupole_coupling_eQVzz/h_MHz": {"HSE06": 2.93, "DD-PBE0": 2.95, "r²SCAN": 3.02, "PBEsol": 3.02, "PBEsol on the mesh": 2.98}, "η_in_HSE06": 0.01}, {"nucleus": "²⁷Al", "count": 1, "place_Å": "-0.01 -2.68 0.01", "from_the_nearest_atom_with_the_most_spin_Å": 1.93, "neighbours": "4 N at 1.87 to 1.93 Å", "spin_on_each_atom": {"HSE06": -0.002, "DD-PBE0": -0.002, "r²SCAN": -0.003, "PBEsol": 0.001, "PBEsol on the mesh": 0.001}, "spin_in_its_sphere_in_HSE06": {"s": -0.003, "p": -0.005, "d": 0.003}, "isotropic_a_MHz": {"HSE06": -8.93, "DD-PBE0": -8.86, "r²SCAN": -9.2, "PBEsol": -7.65, "PBEsol on the mesh": -7.68}, "axial_b_MHz": {"HSE06": 0.21, "DD-PBE0": 0.21, "r²SCAN": 0.15, "PBEsol": 0.2, "PBEsol on the mesh": 0.2}, "principal_values_in_HSE06_MHz": [-9.24, -9.04, -8.52], "axis_of_b_in_HSE06": "-0.53 0.76 -0.38", "quadrupole_coupling_eQVzz/h_MHz": {"HSE06": 4.57, "DD-PBE0": 4.56, "r²SCAN": 4.31, "PBEsol": 4.27, "PBEsol on the mesh": 4.34}, "η_in_HSE06": 0.46}, {"nucleus": "²⁷Al", "count": 1, "place_Å": "-0.01 2.60 0.01", "from_the_nearest_atom_with_the_most_spin_Å": 3.57, "neighbours": "4 N at 1.86 to 1.93 Å", "spin_on_each_atom": {"HSE06": -0.001, "DD-PBE0": -0.001, "r²SCAN": -0.002, "PBEsol": 0.002, "PBEsol on the mesh": 0.002}, "spin_in_its_sphere_in_HSE06": {"s": -0.003, "p": -0.004, "d": 0.004}, "isotropic_a_MHz": {"HSE06": -8.77, "DD-PBE0": -8.69, "r²SCAN": -8.78, "PBEsol": -7.3, "PBEsol on the mesh": -6.96}, "axial_b_MHz": {"HSE06": 0.38, "DD-PBE0": 0.38, "r²SCAN": 0.31, "PBEsol": 0.35, "PBEsol on the mesh": 0.35}, "principal_values_in_HSE06_MHz": [-9.23, -9.06, -8.02], "axis_of_b_in_HSE06": "0.89 -0.14 -0.43", "quadrupole_coupling_eQVzz/h_MHz": {"HSE06": 4.21, "DD-PBE0": 4.21, "r²SCAN": 4.13, "PBEsol": 4.32, "PBEsol on the mesh": 4.29}, "η_in_HSE06": 0.88}, {"nucleus": "²⁷Al", "count": 1, "place_Å": "4.74 0.02 0.00", "from_the_nearest_atom_with_the_most_spin_Å": 5.28, "neighbours": "4 N at 1.86 to 1.91 Å", "spin_on_each_atom": {"HSE06": -0.002, "DD-PBE0": -0.002, "r²SCAN": -0.002, "PBEsol": 0.002, "PBEsol on the mesh": 0.003}, "spin_in_its_sphere_in_HSE06": {"s": -0.003, "p": -0.004, "d": 0.004}, "isotropic_a_MHz": {"HSE06": -8.66, "DD-PBE0": -8.59, "r²SCAN": -8.56, "PBEsol": -7.26, "PBEsol on the mesh": -6.22}, "axial_b_MHz": {"HSE06": 0.3, "DD-PBE0": 0.3, "r²SCAN": 0.25, "PBEsol": 0.3, "PBEsol on the mesh": 0.26}, "principal_values_in_HSE06_MHz": [-9.06, -8.86, -8.05], "axis_of_b_in_HSE06": "0.74 0.55 0.39", "quadrupole_coupling_eQVzz/h_MHz": {"HSE06": -2.73, "DD-PBE0": -2.74, "r²SCAN": -2.79, "PBEsol": -3.06, "PBEsol on the mesh": -3.06}, "η_in_HSE06": 0.91}], "agreement_between_methods": {"about": "Each is against HSE06. The overlap is 1 − Σ|s − s′|/Σ(|s| + |s′|) over all atoms, and is 1 where their spins are the same. The counts and the mean are over the shells above that have a principal value of 5 MHz or more in HSE06, and the mean is of the changes' sizes, in the principal value whose axis lies nearest to that of HSE06's largest. DD-PBE0 has nearly HSE06's share of exact exchange in this host, so their agreement is little test.", "DD-PBE0": {"overlap_of_the_atoms'_spins": 1.0, "shells_with_the_same_sign_of_a": "8 of 8", "same_strongest_shell": true, "mean_change_in_the_largest_principal_value_percent": 1}, "r²SCAN": {"overlap_of_the_atoms'_spins": 0.97, "shells_with_the_same_sign_of_a": "8 of 8", "same_strongest_shell": true, "mean_change_in_the_largest_principal_value_percent": 11}, "PBEsol": {"overlap_of_the_atoms'_spins": 0.91, "shells_with_the_same_sign_of_a": "8 of 8", "same_strongest_shell": true, "mean_change_in_the_largest_principal_value_percent": 16}}, "host_crystal": {"space_group": "P6_3mc", "primitive_cell_Å": ["3.1071 0.0000 0.0000", "-1.5536 2.6908 0.0000", "0.0000 0.0000 4.9789"], "supercell_matrix": [[-4, 0, 0], [1, -2, 2], [2, 5, 0]], "nearest_image_Å": 12.4}, "run_times": ["a rough start in PBEsol or PBEsol+U, an HSE06 relaxation, and the couplings in HSE06 and then in the three other methods, and in PBEsol on a mesh, in VASP (159 atoms): 4,352 s on 16 vCPUs (Intel Xeon).", "a rough start in PBEsol or PBEsol+U and an HSE06 relaxation of the other state, in VASP (159 atoms): 1,013 s on 16 vCPUs (AMD EPYC)."]}